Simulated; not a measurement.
{"formula": "LaNiCuGaSn", "space_group": "P4/nmm", "property": "Mössbauer parameters", "of": {"nucleus": "119Sn"}, "method": {"name": "r²SCAN", "program": "dft", "known_error": "In our tests its isomer shifts missed 27 measured ones by 0.12 mm/s on average, and its splittings were typically a quarter off, and too large for tin(II)."}, "notes": ["The parameters are for atoms at rest. Velocities are for the γ ray of 23.87 keV. The splitting has the sign of eQVzz, for the excited level's tabulated quadrupole moment Q of −132 mb (Stone, IAEA, INDC(NDS)-0833, 2021).", "The isomer shift is against CaSnO₃ or SnO₂, from the density at the nucleus by a straight line that is fitted to the measured shifts of 27 sites. How well it ranks similar crystals hasn't been tested.", "Spin–orbit coupling is left out, which can move the gradients at and beside Sn. In our tests it moved some heavy elements' by next to nothing, and Bi's in Bi₂Se₃ by over half."], "structure": {"origin_choice": 2, "cell": {"a": 4.4, "c": 10.015}, "sites": [["La", "2c", 0.25, 0.25, 0.2556], ["Ni", "2c", 0.25, 0.25, 0.6033], ["Cu", "2a", 0.75, 0.25, 0], ["Ga", "2b", 0.75, 0.25, 0.5], ["Sn", "2c", 0.25, 0.25, 0.8555]], "relaxed_in": "r²SCAN", "starting_structure": "a calculated one from the Open Quantum Materials Database"}, "values": {"sites": {"Sn": {"isomer_shift_mm_per_s": 1.75, "quadrupole_splitting_mm_per_s": -0.24, "Vzz_1e21_V_per_m2": 2.88, "asymmetry": 0, "Vzz_axis": "along c (towards a neighbouring Ni)"}}}, "ground_state": {"method": "r²SCAN", "program": "dft", "energy_above_hull_meV_per_atom": 8, "magnetic_order": "none"}, "notes_on_the_results": {"notes": ["By Löwdin's projections, Sn's valence shell holds 1.42 s and 3.23 p electrons, of which the p orbital along the axis of Vzz holds 1.04 electrons, and the two across it 1.10 each on average. These counts move charge from anions to cations, so they compare only between sites with like neighbours, and to about 0.03 electron. In our tests an imbalance of under 0.2 electron followed the gradient poorly. In a few test crystals an s electron was worth about +3.6 mm/s of shift, and a p electron −0.4."]}, "run_times": {"this_property": ["r²SCAN single point with electric field gradients (10 atoms, 2,028 k-points): 26 s on 16 vCPUs (AMD EPYC).", "r²SCAN single point with electric field gradients (10 atoms, 968 k-points): 49 s on 4 vCPUs (AMD EPYC).", "r²SCAN single point (10 atoms, 486 k-points): 46 s on 4 vCPUs (AMD EPYC).", "Together these used 13 vCPU-minutes."]}}